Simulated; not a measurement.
{"material": "amorphous Ge₂₂Sb₅Te₄₉Se₂₄", "nominal_atomic_percent": {"Ge": 22.0, "Sb": 5.0, "Se": 24.0, "Te": 49.0}, "how_its_cells_were_made": "A learned potential (a NEP) cooled 6 melts of about 100 atoms (starting temperature 1200 K) at 0.7 K/ps, under 0.3 GPa, and another, PET-MAD, annealed them. VASP, in r²SCAN+rVV10 without spin, then relaxed each glass's atoms and volume at 0 K. The melts were cooled under a load, which was chosen to bring six trial glasses near their measured densities. So fast a quench leaves more disorder than a real glass has, and the composition may really crystallise or unmix.", "cell": "Number 4 of 6. One cell's values scatter about the glass's.", "atoms_in_the_cell": {"Ge": 22, "Sb": 6, "Se": 24, "Te": 49}, "structure": {"method": "A learned potential's quench, last relaxed in r²SCAN+rVV10 by our DFT code.", "cubic_cell_side_angstrom": 15.126, "positions_angstrom": {"Ge": [[7.42, 2.75, 7.99], [0.48, 14.88, 7.2], [12.2, 9.9, 9.67], [11.64, 14.11, 14.15], [12.03, 1.28, 1.05], [14.41, 6.89, 7.54], [2.55, 10.56, 11.32], [12.7, 7.43, 4.26], [0.33, 4.2, 13.65], [7.6, 1.28, 11.23], [9.58, 13.42, 11.4], [14.38, 14.48, 3.49], [4.77, 1.12, 0.6], [6.54, 6.46, 11.08], [3.11, 12.06, 5.78], [2.15, 2.6, 11.54], [9.81, 11.21, 12.51], [14.91, 12.74, 10.43], [6.69, 3.09, 12.67], [4.26, 6.02, 4.43], [7.43, 3.82, 4.37], [2.64, 9.45, 2.65]], "Sb": [[10.96, 4.24, 2.64], [6.37, 0.44, 3.82], [2.67, 4.21, 1.41], [11.56, 13.14, 8.2], [3.38, 13.13, 2.19], [15.1, 3.49, 8.78]], "Se": [[14.64, 14.88, 9.41], [10.09, 15.1, 0.51], [5.35, 4.37, 11.16], [4.46, 1.92, 2.84], [12.78, 11.79, 10.98], [13.61, 0.14, 14.79], [13.22, 5.25, 3.58], [3.87, 8.46, 4.4], [11.85, 10.59, 7.47], [0.55, 13.38, 12.58], [5.99, 2.98, 14.94], [11.44, 14.82, 11.88], [9.09, 13.16, 9.11], [1.22, 5.63, 8.01], [1.18, 11.16, 9.36], [8.28, 2.03, 3.0], [2.56, 4.57, 12.86], [2.41, 2.6, 9.2], [7.74, 14.42, 12.53], [4.89, 12.52, 4.23], [14.98, 2.34, 12.21], [11.83, 3.48, 0.25], [0.17, 3.79, 0.86], [5.03, 8.0, 10.02]], "Te": [[14.29, 8.23, 9.97], [10.68, 7.49, 6.0], [2.91, 8.0, 11.48], [12.4, 5.32, 7.6], [5.62, 11.82, 8.7], [2.47, 0.55, 14.7], [5.66, 2.6, 5.91], [10.08, 9.11, 11.0], [7.56, 7.01, 13.4], [9.1, 9.1, 4.22], [9.49, 6.43, 1.84], [11.23, 1.54, 8.52], [8.8, 4.55, 13.28], [6.15, 0.72, 9.19], [6.57, 5.86, 3.0], [1.31, 11.42, 3.89], [3.0, 14.26, 7.25], [4.71, 11.98, 11.36], [7.47, 10.72, 13.61], [6.1, 14.06, 1.07], [15.01, 2.11, 6.3], [10.73, 13.64, 5.51], [12.94, 6.01, 10.98], [1.08, 11.04, 13.42], [0.87, 8.09, 1.3], [8.02, 10.49, 6.42], [14.18, 13.19, 5.84], [3.66, 0.61, 12.2], [11.51, 11.51, 14.48], [1.96, 4.86, 4.04], [9.49, 1.65, 6.38], [9.71, 2.8, 10.52], [4.02, 10.11, 7.32], [6.49, 9.43, 2.24], [11.65, 11.12, 3.49], [13.66, 12.49, 1.95], [8.3, 6.02, 9.16], [6.91, 7.4, 7.22], [12.43, 8.84, 2.11], [4.47, 6.06, 7.06], [4.29, 10.42, 0.79], [9.55, 4.51, 5.8], [12.65, 1.35, 3.57], [14.76, 8.44, 5.54], [8.57, 10.85, 1.03], [8.02, 13.06, 5.47], [13.81, 6.21, 13.59], [1.62, 0.34, 3.17], [2.99, 6.76, 0.21]]}}, "density": {"method": "The volume that VASP's r²SCAN+rVV10 gave after the learned potential's quench.", "known_error": "It was about 4% under the measured density in 32 chalcogenide glasses and films.", "g_per_cm3": 5.03}, "thermal_conductivity": {"method": "Calculated by the harmonic theory of Allen and Feldman, in r²SCAN+rVV10 without spin, by our plane-wave PAW DFT code. That relaxed the cell's atoms again at its volume, to 0.003 eV/Å, and found its force constants by perturbation theory, at 300 eV and Γ. They were interpolated to 4×4×4 wavevectors, with the long-ranged forces of the Born charges. A mode's diffusivity sums its couplings to the others by the heat flux, and we gave that sum's delta function a Gaussian's standard deviation of 0.3 meV, which is four spacings of the lower half of the modes. The modes have Bose–Einstein statistics, and the structure is frozen at every temperature. Anharmonicity, the long free paths of sound waves, any electrons' heat and a film's interfaces are left out.", "known_error": "It usually reads low, and it failed its check on changes. For about 35 chalcogenide glasses and films at room temperature, it gave a median of about 0.75 of the measured value, and 0.6 to 1.15 for eight in ten. Most bulk selenides read about 0.7, as did Ge₂Sb₂Te₅, the best-measured film, while one laboratory's films and two Te-rich glasses mostly read high. It followed the changes among bulk Ge–Ga–Se glasses, but among like tellurides it did worse than assuming none. Other temperatures are unchecked, and many such glasses soften or crystallise below 600 K.", "at_300_k_w_per_m_k": 0.123, "along_x_y_and_z_at_300_k_w_per_m_k": [0.11, 0.139, 0.121], "by_temperature_w_per_m_k": {"100 K": 0.116, "150 K": 0.121, "200 K": 0.122, "250 K": 0.123, "300 K": 0.123, "400 K": 0.124, "500 K": 0.124, "600 K": 0.124}}, "dielectric_response": {"method": "Perturbation theory in r²SCAN+rVV10 by our DFT code, on one shifted k-point, with the ions' part from the harmonic modes at Γ. One soft mode can dominate that part in a cell.", "known_error": "These weren't checked against measurements, and defect levels in a quenched cell's gap can inflate them. In 99 chalcogenide cells the electronic constant was a median 6% above that of a method in VASP, and the static one 9%. In this cell, the program warned that the k-points may be too few for this response.", "electronic_dielectric_constant": 11.6, "static_dielectric_constant": 21.7, "mean_born_charges_e": {"Ge": 2.24, "Sb": 3.16, "Se": -1.59, "Te": -0.61}}, "run_times": ["r²SCAN+rVV10 relaxation, perturbation theory with a field and Allen–Feldman sums in our DFT code (101 atoms): 3,283 s on 16 vCPUs (AMD EPYC)."]}